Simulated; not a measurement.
{"formula": "TaMnGe", "space_group": "P-62m", "property": "surface energy and work function", "of": {"face": "(1 1 -2 1)", "terminations": ["MnGe, with Ta at 0.44 Å beneath it as cut", "2 Ge, with 2 Ta at 0.22 Å beneath it as cut"]}, "method": {"name": "r²SCAN on a slab", "program": "dft", "known_error": "In our r²SCAN tests on four faces of Fe and Ni, work functions were 0.25 to 1.0 eV too low, and Fe's mean surface energy matched measurement; other magnets' are untested."}, "notes": ["The slab was started in the crystal's magnetic order, and no other was tried at the face.", "The surface stress is rough: in our test on one face of a metal, it went from 0.8 to 1.9 N/m with the mesh and the thickness.", "The moments are sizes, for each element's outermost atoms, however deep those lie. Each is within a sphere whose radius is about 0.4 of its atom's shortest bond, so a change in that bond at the face changes the value by that alone.", "The slab's two sides differ, so its energy and stress are their means, and any pair of numbers is in the order of the terminations.", "The slab is bare and stoichiometric. A learned potential (PET-OMat) chose its cut and starting positions, from which r²SCAN relaxed it, with its middle held. A reconstruction may have been missed, and no other thickness was tried.", "The values leave out spin–orbit coupling.", "The remaining notes are on the crystal's structure and ground state.", "A non-collinear magnetic order, of which none was calculated, may be lower.", "r²SCAN can give a metal moments that are too large, or that the real one lacks, and can choose the wrong order.", "r²SCAN's large moments on Mn made several metals' volumes over 5% too large in our tests."], "caution": "The crystal's structure or ground state is in some doubt; see the notes after the results.", "values": {"mean_surface_energy_J_per_m2": 1.87, "work_function_eV": [4.48, 4.51], "mean_tensile_surface_stress_averaged_over_directions_N_per_m": 2.1, "outer_atoms_move_out_from_slab_middle_A": [{"Mn": -0.13, "Ge": 0.27}, {"Ge": 0.12}], "moment_within_spheres_of_topmost_atoms_μB": [{"Mn": 3.38}, {"Mn": 3.44}], "their_moment_within_spheres_in_the_crystal_μB": [{"Mn": 3.02}, {"Mn": 2.92}]}, "structure": {"cell": {"a": 6.597, "c": 3.576}, "sites": [["Ta", "3f", 0.4116, 0, 0], ["Mn", "3g", 0.7469, 0, 0.5], ["Ge", "1a", 0, 0, 0], ["Ge", "2d", "1/3", "2/3", 0.5]], "relaxed_in": "r²SCAN", "starting_structure": "a calculated one from the Materials Project", "slab": {"atoms": 45, "thickness_A": 12.1, "surface_cell": {"a": 7.51, "b": 7.51, "gamma": 99.3}}}, "ground_state": {"method": "r²SCAN", "program": "dft", "energy_above_hull_meV_per_atom": 0, "magnetic_order": "ferrimagnetic", "kind_of_order_is_decided_in_this_method": false}, "notes_on_the_results": {"notes": ["The cut breaks 16.2 Ta–Mn (2.84 to 2.99 Å), 12.6 Ta–Ge (2.67 to 2.69 Å), 9.0 Mn–Ge (2.45 to 2.52 Å), 7.2 Ta–Ta (3.44 to 3.48 Å) and 3.6 Mn–Mn (2.88 Å) bonds per nm², for the two new faces together.", "The remaining notes are on the crystal's structure and ground state.", "The magnetic order is undecided, since most of the net moment is that of Mn spins, alone or in chains or layers, on which the other spins' couplings largely cancel, and no order was obtained that differs only in that these alternate.", "In its magnetic order, a distortion shifts atoms by up to 0.02 Å, which is averaged out in the structure that is given."]}, "run_times": {"this_property": ["The learned potential PET-OMat, first guess at the structure, which DFT may not use (9 atoms): 10 s on 4 vCPUs (Intel Xeon).", "The learned potential PET-OMat, screening and relaxations of candidate slabs, 3 runs (at most 96 atoms): from 37 s (1 face) to 3.3 min (10 faces) on 16 vCPUs (AMD EPYC), summing to 4.9 min.", "r²SCAN relaxation in a fixed cell, 5 runs (spin-polarised, cell with vacuum): from 79 s (18 atoms, 66 k-points, 6 steps) to 4.6 min (36 atoms, 33 k-points, 9 steps) on 16 vCPUs (AMD EPYC), summing to 14 min.", "r²SCAN single point, 8 runs (spin-polarised): from 33 s (9 atoms, 1,539 k-points) to 4.0 min (36 atoms, 80 k-points, cell with vacuum) on 16 vCPUs (AMD EPYC), summing to 19 min.", "r²SCAN single point (9 atoms, 1,728 k-points, spin-polarised): 2.1 min on 4 vCPUs (AMD EPYC 9R45).", "Together these used 10 vCPU-hours.", "These runs were for 5 cuts of its faces together."]}}